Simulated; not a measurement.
{"series": "Ions by the loss of Cl from PdCl2L (L neutral), in the gas", "what_changes": "the ligand L", "about": "These values are gathered from the members' own records, and the series may have further members that aren't given here. A pair of members is compared in the methods that have both. The methods disagree on it if two put it in opposite orders, each by more than any stated margin, and it's otherwise too close to tell if one is within that margin. Signs are counted likewise. A percentage is null where the mean size is within the margin. Agreement between methods doesn't show that they're right.", "quantities": [{"quantity": "the threshold at 0 K of dissociative attachment, with the electron on what is lost, in eV", "methods_and_checks": ["A threshold is the least energy that an electron has to bring for the parts at rest, with no barrier or resonance calculated, and a negative one means that the step gives out energy. Single points in PySCF, in a triple-zeta basis with diffuse functions (quadruple zeta for CCSD(T)), on ωB97X-D3(BJ) structures, with a shared spin–orbit shift and, unless the value is vertical, zero-point energy. A member may never have been made. Each ion has the lowest form that any start reached. Other isomers weren't searched for, and may lie lower. Thresholds of attachment aren't checked against measurements."], "members": [{"member": "e⁻ + PdCl2(cod) → PdCl(cod) + Cl⁻ (L = cod, 1,5-cyclooctadiene)", "ωB97M-V": -0.77, "PBE0-D3(BJ)": -0.6, "r²SCAN-D4": -0.45, "B2GP-PLYP-D3(BJ)": -0.49}, {"member": "e⁻ + PdCl2(PMe3) → PdCl(PMe3) + Cl⁻ (L = PMe3, trimethylphosphine)", "ωB97M-V": -0.39, "PBE0-D3(BJ)": -0.23, "r²SCAN-D4": -0.03, "B2GP-PLYP-D3(BJ)": -0.1}, {"member": "e⁻ + PdCl2(tmeda) → PdCl(tmeda) + Cl⁻ (L = tmeda, tetramethylethylenediamine)", "ωB97M-V": -0.31, "PBE0-D3(BJ)": -0.18, "r²SCAN-D4": -0.02, "B2GP-PLYP-D3(BJ)": -0.13}], "agreement": {"margin": 0.05, "all methods": {"on_each_member's_sign": {"agree": 1, "disagree": 0, "too_close_to_tell": 2}, "on_each_pair's_order": {"agree": 2, "disagree": 0, "too_close_to_tell": 1}}, "PBE0-D3(BJ) against ωB97M-V": {"on_each_member's_sign": {"agree": 3, "disagree": 0}, "on_each_pair's_order": {"agree": 2, "disagree": 0, "too_close_to_tell": 1}, "mean_difference": 0.153, "mean_absolute_difference_as_percent_of_the_mean_size": 31.3, "mean_absolute_difference_in_changes_between_members_as_percent_of_their_mean_size": 8.7}, "r²SCAN-D4 against ωB97M-V": {"on_each_member's_sign": {"agree": 1, "disagree": 0, "too_close_to_tell": 2}, "on_each_pair's_order": {"agree": 2, "disagree": 0, "too_close_to_tell": 1}, "mean_difference": 0.323, "mean_absolute_difference_as_percent_of_the_mean_size": 66.0, "mean_absolute_difference_in_changes_between_members_as_percent_of_their_mean_size": 15.2}, "B2GP-PLYP-D3(BJ) against ωB97M-V": {"on_each_member's_sign": {"agree": 3, "disagree": 0}, "on_each_pair's_order": {"agree": 2, "disagree": 0, "too_close_to_tell": 1}, "mean_difference": 0.25, "mean_absolute_difference_as_percent_of_the_mean_size": 51.0, "mean_absolute_difference_in_changes_between_members_as_percent_of_their_mean_size": 23.9}}}, {"quantity": "the threshold at 0 K of dissociative ionisation, in eV", "methods_and_checks": ["A threshold is the least energy that an electron has to bring for the parts at rest, with no barrier or resonance calculated, and a negative one means that the step gives out energy. Single points in PySCF, in a triple-zeta basis with diffuse functions (quadruple zeta for CCSD(T)), on ωB97X-D3(BJ) structures, with a shared spin–orbit shift and, unless the value is vertical, zero-point energy. A member may never have been made. Each ion has the lowest form that any start reached. Other isomers weren't searched for, and may lie lower. The check that follows covers only the members that are marked as within it. On 16 measured thresholds of dissociative ionisation (of halomethanes, three hydrides and three carbonyls), ωB97M-V is off by a mean of 0.25 eV (2.1%), which passes the limit of 3% that was set beforehand, as do its trends."], "members": [{"member": "e⁻ + PdCl2(cod) → PdCl(cod)⁺ + Cl + 2 e⁻ (L = cod, 1,5-cyclooctadiene)", "ωB97M-V": 9.98, "PBE0-D3(BJ)": 9.9, "r²SCAN-D4": 10.01, "B2GP-PLYP-D3(BJ)": 9.91}, {"member": "e⁻ + PdCl2(PMe3) → PdCl(PMe3)⁺ + Cl + 2 e⁻ (L = PMe3, trimethylphosphine)", "ωB97M-V": 10.43, "PBE0-D3(BJ)": 10.44, "r²SCAN-D4": 10.59, "B2GP-PLYP-D3(BJ)": 10.44}, {"member": "e⁻ + PdCl2(tmeda) → PdCl(tmeda)⁺ + Cl + 2 e⁻ (L = tmeda, tetramethylethylenediamine)", "ωB97M-V": 9.72, "PBE0-D3(BJ)": 9.62, "r²SCAN-D4": 9.71, "B2GP-PLYP-D3(BJ)": 9.64}], "agreement": {"margin": 0.05, "all methods": {"on_each_member's_sign": {"agree": 3, "disagree": 0}, "on_each_pair's_order": {"agree": 3, "disagree": 0}}, "PBE0-D3(BJ) against ωB97M-V": {"on_each_member's_sign": {"agree": 3, "disagree": 0}, "on_each_pair's_order": {"agree": 3, "disagree": 0}, "mean_difference": -0.0567, "mean_absolute_difference_as_percent_of_the_mean_size": 0.6, "mean_absolute_difference_in_changes_between_members_as_percent_of_their_mean_size": 15.5}, "r²SCAN-D4 against ωB97M-V": {"on_each_member's_sign": {"agree": 3, "disagree": 0}, "on_each_pair's_order": {"agree": 3, "disagree": 0}, "mean_difference": 0.06, "mean_absolute_difference_as_percent_of_the_mean_size": 0.7, "mean_absolute_difference_in_changes_between_members_as_percent_of_their_mean_size": 23.9}, "B2GP-PLYP-D3(BJ) against ωB97M-V": {"on_each_member's_sign": {"agree": 3, "disagree": 0}, "on_each_pair's_order": {"agree": 3, "disagree": 0}, "mean_difference": -0.0467, "mean_absolute_difference_as_percent_of_the_mean_size": 0.5, "mean_absolute_difference_in_changes_between_members_as_percent_of_their_mean_size": 12.7}}}, {"quantity": "the threshold at 0 K of dissociative attachment, with the electron on what remains, in eV", "methods_and_checks": ["A threshold is the least energy that an electron has to bring for the parts at rest, with no barrier or resonance calculated, and a negative one means that the step gives out energy. Single points in PySCF, in a triple-zeta basis with diffuse functions (quadruple zeta for CCSD(T)), on ωB97X-D3(BJ) structures, with a shared spin–orbit shift and, unless the value is vertical, zero-point energy. A member may never have been made. Each ion has the lowest form that any start reached. Other isomers weren't searched for, and may lie lower. Thresholds of attachment aren't checked against measurements."], "members": [{"member": "e⁻ + PdCl2(cod) → PdCl(cod)⁻ (rearranged) + Cl (L = cod, 1,5-cyclooctadiene)", "note": "PdCl(cod)⁻ has 2 stretched or broken Pd–C bonds (4.76, 4.97 Å). So this value isn't comparable with an intact ion's.", "ωB97M-V": 0.94, "PBE0-D3(BJ)": 1.09, "r²SCAN-D4": 1.3, "B2GP-PLYP-D3(BJ)": 0.88}, {"member": "e⁻ + PdCl2(PMe3) → PdCl(PMe3)⁻ + Cl (L = PMe3, trimethylphosphine)", "ωB97M-V": 1.04, "PBE0-D3(BJ)": 1.15, "r²SCAN-D4": 1.21, "B2GP-PLYP-D3(BJ)": 0.87}, {"member": "e⁻ + PdCl2(tmeda) → PdCl(tmeda)⁻ (rearranged) + Cl (L = tmeda, tetramethylethylenediamine)", "note": "PdCl(tmeda)⁻ has 1 stretched or broken Pd–N bond (3.73 Å). So this value isn't comparable with an intact ion's.", "ωB97M-V": 2.39, "PBE0-D3(BJ)": 2.45, "r²SCAN-D4": 2.59, "B2GP-PLYP-D3(BJ)": 2.29}], "agreement": {"margin": 0.05, "all methods": {"on_each_member's_sign": {"agree": 3, "disagree": 0}, "on_each_pair's_order": {"agree": 2, "disagree": 1}}, "PBE0-D3(BJ) against ωB97M-V": {"on_each_member's_sign": {"agree": 3, "disagree": 0}, "on_each_pair's_order": {"agree": 3, "disagree": 0}, "mean_difference": 0.107, "mean_absolute_difference_as_percent_of_the_mean_size": 7.3, "mean_absolute_difference_in_changes_between_members_as_percent_of_their_mean_size": 6.2}, "r²SCAN-D4 against ωB97M-V": {"on_each_member's_sign": {"agree": 3, "disagree": 0}, "on_each_pair's_order": {"agree": 2, "disagree": 1}, "mean_difference": 0.243, "mean_absolute_difference_as_percent_of_the_mean_size": 16.7, "mean_absolute_difference_in_changes_between_members_as_percent_of_their_mean_size": 13.1}, "B2GP-PLYP-D3(BJ) against ωB97M-V": {"on_each_member's_sign": {"agree": 3, "disagree": 0}, "on_each_pair's_order": {"agree": 2, "disagree": 0, "too_close_to_tell": 1}, "mean_difference": -0.11, "mean_absolute_difference_as_percent_of_the_mean_size": 7.6, "mean_absolute_difference_in_changes_between_members_as_percent_of_their_mean_size": 7.6}}}]}